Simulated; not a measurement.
{"title": "On bare MgO(100), one Mg atom takes 2 Cl and then 2 NMe₃", "sort": "ligand addition", "process": "A model of a step in thermal atomic layer etching. Materials and reagents are varied systematically, so this pair needn't be a known or workable etch.", "surface": "bare MgO(100). The reacting atom is one of the top Mg atoms, chosen for its low coordination. It starts with 5 O as neighbours.", "notation": "Each energy is that of its equation's right side less the left, so it's negative where energy is released. What isn't in square brackets is a gas. NMe₃ is trimethylamine.", "series": [{"series": "On oxides, a metal atom takes 2 Cl and then 2 NMe₃", "what_changes": "the surface", "here": "bare MgO(100)"}, {"series": "On the (100) face of a rock-salt oxide, a metal atom takes 2 Cl and then 2 NMe₃", "what_changes": "the compound", "here": "MgO"}, {"series": "On bare MgO(100), one Mg atom takes 2 Cl and then 2 of a neutral base", "what_changes": "the ligand", "here": "NMe₃"}, {"series": "On bare MgO(100), one Mg atom takes 2 Cl and then one NMe₃ after another", "what_changes": "their number", "here": 2}], "method": {"slab": "The slab was cut from the bulk crystal, with 3 planes, of which the lowest is held. Its back is bare and relaxed. For this record DFT relaxed all but the 32 held atoms of the slab's 96 (Mg₄₈O₄₈), in a periodic cell of 11.87 by 11.87 Å at 90° (1.41 nm²) that is 25 Å high.", "dft": "Plane-wave PAW DFT in our DFT code, with a cutoff of 570 eV (around which the plane waves fade out), the Γ point alone, Gaussian smearing of 0.02 eV and a dipole correction. Each gas is one molecule in a box, at the same cutoff. Structures were converged on r²SCAN+rVV10's own forces, to 0.03 eV/Å unless a doubt says otherwise, by our optimiser, in which a learned potential only chooses the next point. Each energy is then a single point with a search for lower electronic states, magnetic ones included. The values in HSE06-D3(BJ), rev-vdW-DF2, RPBE and ωB97M-V are such single points on r²SCAN+rVV10's structures, and not those methods' own minima or saddles. RPBE has no dispersion term, so can put a state that dispersion binds, as it does a large adsorbed molecule, far too high.", "search": "Each changed surface was searched with the potential PET-MAD-S 1.6, learned from r²SCAN without spin, with D3(BJ) added, in 528 to 768 relaxations from random starts, short hot dynamics, ligands placed anew, hops of anions and hops of protons. Only forms in which every ligand is whole and bonded to the reacting atom, and no other metal atom has moved by over 1.6 Å, were counted. Those counts include a deeper search, from new starts and with more moves of anions, for the surface with 2 Cl and 1 NMe₃ on its Mg atom and 2 H on its O atoms, the surface with 2 Cl and 2 NMe₃ on its Mg atom and 2 H on its O atoms and the surface without its Mg atom and with 2 H in its place. Some of its starts had the Cl and OH where other ligands' searches had put them. The vacancy was also searched without the limit on moves, which gained 0.1 eV at most. Molecules' shapes and spins were searched with the learned potential OrbMol-v2. DFT relaxed the lowest one or few of each, and its own lowest is given. A lower form may exist.", "crystal": "The bulk crystal is MgO in the space group Fm-3m, relaxed in r²SCAN+rVV10, with a 8×8×8 mesh of k-points."}, "known_errors": ["This sort of step hasn't been checked against measurements on surfaces.", "A search with twice the effort and another seed led DFT to a form of one of the changed surfaces over 0.1 eV lower in 11 of 46 repeated cases (by up to 1.33 eV). Those repeats were made without any deeper search. On halides, slabs with 1.5 to 2.1 times the atoms changed 12 cases' energies by 0.076 eV on average (2.1% of their mean size), and by at most 0.22. VASP, on the same structures and where it found the same total moments, changed 26 cases' energies by 0.035 eV on average (1.3% of their mean size), and by at most 0.18. A finer k-mesh changed 24 cases' energies by 0.007 eV on average (0.2% of their mean size), and by at most 0.08.", "With two or more ligands on the atom, one search alone can miss a far lower form. ", "Molecules and crystals passed our check of the changes between like cases, against measured or tabulated enthalpies, which include the vibrations that these energies lack. r²SCAN+rVV10's mean errors, with their shares of the enthalpies' mean size, were 0.17 eV (5%) for 19 sublimations of halides, 0.10 eV (9%) for 13 gaseous dimers and adducts, 0.31 eV (33%) for 9 gas reactions that each exchange two to four F for Cl (half of it from InF₃ alone) and 0.33 eV (35%) for 4 reactions that form gaseous acetylacetonates. In the first two groups its values mostly lie above the enthalpies. On r²SCAN+rVV10's structures the four shares were 4, 8, 50 and 52% in HSE06-D3(BJ); 11, 10, 39 and 46% in rev-vdW-DF2; 43, 42, 41 and 53% in RPBE; 4, 5, 35 and 24% in ωB97M-V.", "Energies are electronic ones, extrapolated to no smearing, with no zero-point, thermal or entropy terms and no spin–orbit coupling. They hold for this slab and coverage, and the slab's size wasn't varied for this case.", "These are differences between minima. No barrier was calculated, nor any decomposition of the ligands, and each gas is the one written molecule, though some would condense or form larger ones."], "values": [{"quantity": "energy to take up the last ligand", "definition": "[the surface with 2 Cl and 1 NMe₃ on its Mg atom and 2 H on its O atoms] + NMe₃ → [the surface with 2 Cl and 2 NMe₃ on its Mg atom and 2 H on its O atoms]", "eV": {"r²SCAN+rVV10": -0.35, "HSE06-D3(BJ)": -0.29, "rev-vdW-DF2": -0.29, "RPBE": 0.36, "ωB97M-V": -0.47}, "agreement": "The 4 methods with dispersion agree on the sign, and span 0.18 eV, or 51% of r²SCAN+rVV10's value. RPBE, without dispersion, has the opposite sign to r²SCAN+rVV10."}, {"quantity": "energy for the atom to leave with its ligands", "definition": "[the surface with 2 Cl and 2 NMe₃ on its Mg atom and 2 H on its O atoms] → [the surface without its Mg atom and with 2 H in its place] + MgCl₂(NMe₃)₂", "eV": {"r²SCAN+rVV10": 1.9, "HSE06-D3(BJ)": 2.36, "rev-vdW-DF2": 1.57, "RPBE": 0.01, "ωB97M-V": 1.98}, "agreement": "The 4 methods with dispersion agree on the sign, and span 0.79 eV, or 42% of r²SCAN+rVV10's value."}, {"quantity": "energy of the whole removal from this site", "definition": "[the starting surface] + 2 HCl + 2 NMe₃ → [the surface without its Mg atom and with 2 H in its place] + MgCl₂(NMe₃)₂", "eV": {"r²SCAN+rVV10": -1.62, "HSE06-D3(BJ)": -1.34, "rev-vdW-DF2": -1.38, "RPBE": -0.84, "ωB97M-V": -1.59}, "agreement": "The 4 methods with dispersion agree on the sign, and span 0.28 eV, or 17% of r²SCAN+rVV10's value. RPBE, without dispersion, has the same sign as r²SCAN+rVV10."}, {"quantity": "energy of the whole removal from the bulk crystal", "definition": "[one Mg atom's share of the bulk crystal] + 2 HCl + 2 NMe₃ → MgCl₂(NMe₃)₂ + H₂O", "eV": {"r²SCAN+rVV10": -1.17, "HSE06-D3(BJ)": -0.98, "rev-vdW-DF2": -1.12, "RPBE": -1.05, "ωB97M-V": -1.2}, "agreement": "The 4 methods with dispersion agree on the sign, and span 0.22 eV, or 19% of r²SCAN+rVV10's value. RPBE, without dispersion, has the same sign as r²SCAN+rVV10."}], "notes": ["In the search for the surface with 2 Cl and 1 NMe₃ on its Mg atom and 2 H on its O atoms, the learned potential met a form 0.46 eV below its own lowest, in which a ligand was no longer bonded to the reacting atom, and which DFT didn't calculate. That form was passed over, so the state may be metastable.", "In the search for the surface with 2 Cl and 2 NMe₃ on its Mg atom and 2 H on its O atoms, the learned potential met a form 0.95 eV below its own lowest, in which a ligand was no longer bonded to the reacting atom, and which DFT didn't calculate. That form was passed over, so the state may be metastable.", "With 2 Cl and 2 NMe₃, the Mg atom has moved 3.2 Å from its site, and is already partly removed."], "states": {"about": "All of these are r²SCAN+rVV10's, unless a key names another method. An atom's number is its place in the cell, and a bonded neighbour is any atom within about 1.3 times the sum of the covalent radii. A slab's gap and edges are those of the whole thin slab at its k-points, surface states and underside included, so they aren't the material's own. Where a molecule has no bound empty level, its LUMO is a state of its box. The dipole is the whole cell's, and is positive where its positive end is on top. Numbers differ from state to state. Positions are those of the reacting atom, its ligands and their bonded neighbours, or of the atoms around a vacancy, with the vacuum along +z.", "each": [{"state": "the starting surface", "formula": "Mg₄₈O₄₈", "bonded_neighbours_Å": {"Mg74": "O58 2.08, O90 2.10, O89 2.10, O85 2.10, O86 2.10"}, "bonds_that_tie_it_to_the_surface_Å": {"Mg74": [2.08, 2.1, 2.1, 2.1, 2.1]}, "bader_charges_e": {"Mg74": 1.74}, "gap_eV": {"r²SCAN+rVV10": 4.09, "HSE06-D3(BJ)": 4.89}, "band_edges_from_the_vacuum_eV": {"r²SCAN+rVV10": {"highest_filled": -5.45, "lowest_empty": -1.36}, "HSE06-D3(BJ)": {"highest_filled": -6.1, "lowest_empty": -1.22}}, "dipole_e_Å": 0.0, "positions_Å": "O58 5.91 2.96 8.12; Mg74 5.91 2.96 10.20; O85 4.43 1.48 10.24; O86 4.43 4.44 10.24; O89 7.40 1.48 10.24; O90 7.40 4.44 10.24"}, {"state": "the surface with 2 Cl and 1 NMe₃ on its Mg atom and 2 H on its O atoms", "formula": "Mg₄₈C₃H₁₁NO₄₈Cl₂", "other_starts_relaxed_by_dft_lie_higher_by_eV": [0.27, 0.35], "bonded_neighbours_Å": {"Mg74": "O85 2.06, O86 2.06, N100 2.32, Cl99 2.54, Cl98 2.54", "H97": "O90 0.98", "H113": "O89 0.98"}, "bonds_that_tie_it_to_the_surface_Å": {"Mg74": [2.06, 2.06]}, "ligands'_bonds_to_metal_atoms_Å": ["Cl: Cl98–Mg74 2.54, Cl98–Mg75 2.67", "Cl: Cl99–Mg73 2.67, Cl99–Mg74 2.54", "NMe₃: N100–Mg74 2.32"], "rise_from_its_starting_place_Å": 1.41, "bader_charges_e": {"Mg74": 1.74, "Cl98": -0.84, "Cl99": -0.84, "N100": -1.12, "sum over the ligands": -1.72}, "gap_eV": {"r²SCAN+rVV10": 4.15, "HSE06-D3(BJ)": 4.97}, "dipole_e_Å": -0.27}, {"state": "the surface with 2 Cl and 2 NMe₃ on its Mg atom and 2 H on its O atoms", "formula": "Mg₄₈C₆H₂₀N₂O₄₈Cl₂", "other_starts_relaxed_by_dft_lie_higher_by_eV": [0.02, 0.3], "bonded_neighbours_Å": {"Mg74": "O89 2.00, Cl98 2.39, Cl99 2.39, N100 2.43, N114 2.45", "H97": "O90 0.97", "H113": "O85 0.97"}, "bonds_that_tie_it_to_the_surface_Å": {"Mg74": [2.0]}, "ligands'_bonds_to_metal_atoms_Å": ["Cl: Cl98–Mg74 2.39, Cl98–Mg78 2.57", "Cl: Cl99–Mg73 2.57, Cl99–Mg74 2.39", "NMe₃: N100–Mg74 2.43", "NMe₃: N114–Mg74 2.45"], "rise_from_its_starting_place_Å": 2.4, "bader_charges_e": {"Mg74": 1.73, "Cl98": -0.87, "Cl99": -0.87, "N100": -1.1, "N114": -1.1, "sum over the ligands": -1.83}, "gap_eV": {"r²SCAN+rVV10": 4.06, "HSE06-D3(BJ)": 4.89}, "band_edges_from_the_vacuum_eV": {"r²SCAN+rVV10": {"highest_filled": -5.11, "lowest_empty": -1.05}, "HSE06-D3(BJ)": {"highest_filled": -5.81, "lowest_empty": -0.93}}, "dipole_e_Å": 0.21, "positions_Å": "Mg73 5.95 -0.12 10.34; Mg74 7.37 1.51 12.60; Mg78 9.00 2.91 10.34; O85 4.37 1.46 10.22; O89 7.51 1.36 10.62; O90 7.41 4.48 10.25; H97 6.76 3.81 10.49; Cl98 9.12 3.11 12.90; Cl99 5.58 -0.05 12.89; N100 8.78 -0.08 13.78; C101 8.34 -1.48 13.72; C102 8.68 0.39 15.17; C103 10.20 -0.04 13.39; H104 7.34 -1.57 14.14; H105 9.04 -2.13 14.27; H106 8.29 -1.80 12.68; H107 9.04 1.41 15.23; H108 7.64 0.34 15.49; H109 9.28 -0.25 15.84; H110 10.33 -0.54 12.42; H111 10.55 0.99 13.32; H112 10.81 -0.59 14.12; H113 5.04 2.08 10.55; N114 5.91 3.12 13.73; C115 5.92 2.65 15.13; C116 4.52 3.11 13.25; C117 6.36 4.52 13.72; H118 5.55 1.63 15.16; H119 5.28 3.28 15.75; H120 6.94 2.69 15.52; H121 4.49 3.59 12.26; H122 4.16 2.08 13.19; H123 3.87 3.68 13.93; H124 5.65 5.16 14.27; H125 6.44 4.87 12.69; H126 7.35 4.60 14.18"}, {"state": "NMe₃", "formula": "C₃H₉N", "bader_charges_e": {"N1": -1.03}}, {"state": "the surface without its Mg atom and with 2 H in its place", "formula": "Mg₄₇H₂O₄₈", "other_starts_relaxed_by_dft_lie_higher_by_eV": [0.28], "bonded_neighbours_Å": {"H96": "O84 0.97", "H97": "O89 0.97", "O89": "H97 0.97, Mg78 2.12, Mg42 2.19, Mg74 2.20, Mg77 2.20", "O84": "H96 0.97, Mg69 2.12, Mg37 2.19, Mg70 2.20, Mg73 2.20", "O58": "Mg10 2.01, Mg42 2.04, Mg37 2.04, Mg38 2.06, Mg41 2.06", "O88": "Mg76 2.01, Mg73 2.05, Mg77 2.05, Mg41 2.10", "O85": "Mg71 2.01, Mg70 2.05, Mg74 2.05, Mg38 2.10"}, "gap_eV": {"r²SCAN+rVV10": 3.96, "HSE06-D3(BJ)": 4.78}, "dipole_e_Å": 0.04, "positions_Å": "O58 5.91 2.96 8.05; O84 4.41 1.46 10.28; O85 4.33 4.55 10.27; O88 7.50 1.37 10.27; O89 7.42 4.46 10.28; H96 5.07 2.12 10.54; H97 6.75 3.80 10.54"}, {"state": "MgCl₂(NMe₃)₂", "formula": "MgC₆H₁₈N₂Cl₂", "bonded_neighbours_Å": {"Mg1": "N17 2.17, N4 2.17, Cl2 2.27, Cl3 2.27"}, "bader_charges_e": {"Mg1": 1.71, "Cl2": -0.86, "Cl3": -0.86, "N4": -1.14, "N17": -1.14}, "homo_lumo_gap_eV": {"r²SCAN+rVV10": 5.93, "HSE06-D3(BJ)": 6.29}, "positions_Å": "Mg1 8.76 9.47 8.89; Cl2 7.41 8.55 7.32; Cl3 9.04 11.58 9.67; N4 10.74 8.96 8.16; C5 10.85 9.82 6.96; C6 10.87 7.55 7.76; C7 11.81 9.32 9.11; H8 11.82 9.68 6.48; H9 10.05 9.56 6.27; H10 10.75 10.86 7.26; H11 11.82 7.38 7.25; H12 10.82 6.91 8.64; H13 10.04 7.30 7.09; H14 12.80 9.19 8.64; H15 11.76 8.67 9.98; H16 11.68 10.35 9.42; N17 8.21 8.37 10.68; C18 6.86 8.90 10.95; C19 9.08 8.67 11.83; C20 8.13 6.92 10.47; H21 6.91 9.98 11.10; H22 6.44 8.43 11.85; H23 6.21 8.69 10.10; H24 8.68 8.22 12.75; H25 10.07 8.26 11.65; H26 9.16 9.75 11.95; H27 7.51 6.72 9.60; H28 9.13 6.52 10.30; H29 7.70 6.42 11.35"}, {"state": "HCl", "formula": "HCl", "bonded_neighbours_Å": {"H1": "Cl2 1.28"}, "bader_charges_e": {"H1": 0.29, "Cl2": -0.29}}, {"state": "H₂O", "formula": "H₂O", "bonded_neighbours_Å": {"H1": "O2 0.96"}, "bader_charges_e": {"H1": 0.57, "O2": -1.14}}]}, "run_times": ["r²SCAN+rVV10 relaxation in our DFT code, with the learned potential PET-MAD choosing the steps, 12 runs (96 to 126 atoms): 30 to 285 s each on 16 vCPUs (AMD EPYC, Intel Xeon).", "r²SCAN+rVV10 single point in our DFT code, with a search for lower electronic states, 12 runs (96 to 126 atoms): 42 to 314 s each on 16 vCPUs (AMD EPYC, AMD EPYC 9755, Intel Xeon).", "search for low forms with the learned potential PET-MAD and D3(BJ), 22 runs (97 to 126 atoms): 858 to 3,479 s each on 16 vCPUs (AMD EPYC, Intel Xeon).", "search for low forms with the learned potential PET-MAD and D3(BJ) (96 atoms): 1,757 s on 32 vCPUs (AMD EPYC).", "rev-vdW-DF2 single point in our DFT code, with a search for lower electronic states, 5 runs (96 to 126 atoms): 24 to 81 s each on 16 vCPUs (AMD EPYC, Intel Xeon, Intel Xeon 6975P-C).", "RPBE single point in our DFT code, with a search for lower electronic states, 5 runs (96 to 126 atoms): 19 to 54 s each on 16 vCPUs (AMD EPYC, AMD EPYC 9755).", "HSE06-D3(BJ) single point in our DFT code, with a search for lower electronic states, 3 runs (96 to 126 atoms): 13 to 22 s each on one H100.", "ωB97M-V single point in our DFT code, with a search for lower electronic states, 3 runs (96 to 97 atoms): 21 to 29 s each on one H200.", "ωB97M-V single point in our DFT code, with a search for lower electronic states, 2 runs (113 to 126 atoms): 29 s each on one H100.", "search for a molecule's low forms with the learned potential OrbMol-v2, 4 runs (2 to 29 atoms): 8 to 69 s each on 8 vCPUs (AMD EPYC, Intel Xeon).", "r²SCAN+rVV10 relaxation of a molecule in our DFT code, with the learned potential OrbMol-v2 choosing the steps, 4 runs (2 to 29 atoms): 13 to 33 s each on 16 vCPUs (AMD EPYC).", "r²SCAN+rVV10 single point of a molecule in our DFT code, with a search for lower electronic states, 3 runs (2 to 13 atoms): 32 to 40 s each on 8 vCPUs (AMD EPYC).", "rev-vdW-DF2 single point of a molecule in our DFT code, with a search for lower electronic states, 3 runs (2 to 13 atoms): 18 to 22 s each on 8 vCPUs (AMD EPYC).", "RPBE single point of a molecule in our DFT code, with a search for lower electronic states, 3 runs (2 to 13 atoms): 9 to 11 s each on 8 vCPUs (AMD EPYC).", "HSE06-D3(BJ) single point of a molecule in our DFT code, with a search for lower electronic states, 3 runs (2 to 13 atoms): 17 to 30 s each on 8 vCPUs (AMD EPYC).", "ωB97M-V single point of a molecule in our DFT code, with a search for lower electronic states, 3 runs (2 to 13 atoms): 60 to 89 s each on 8 vCPUs (AMD EPYC).", "HSE06-D3(BJ) single point in our DFT code, with a search for lower electronic states, 2 runs (97 atoms): 15 to 19 s each on one H200.", "r²SCAN+rVV10 single point of a molecule in our DFT code, with a search for lower electronic states (29 atoms): 72 s on 16 vCPUs (AMD EPYC).", "rev-vdW-DF2 single point of a molecule in our DFT code, with a search for lower electronic states (29 atoms): 28 s on 16 vCPUs (AMD EPYC).", "RPBE single point of a molecule in our DFT code, with a search for lower electronic states (29 atoms): 60 s on 16 vCPUs (Intel Xeon).", "HSE06-D3(BJ) single point of a molecule in our DFT code, with a search for lower electronic states (29 atoms): 224 s on 16 vCPUs (Intel Xeon).", "ωB97M-V single point of a molecule in our DFT code, with a search for lower electronic states (29 atoms): 245 s on 16 vCPUs (Intel Xeon).", "r²SCAN+rVV10 single point of the bulk crystal in our DFT code, with a search for lower electronic states (2 atoms): 5 s on 16 vCPUs (AMD EPYC).", "rev-vdW-DF2 single point of the bulk crystal in our DFT code, with a search for lower electronic states (2 atoms): 4 s on 16 vCPUs (AMD EPYC).", "RPBE single point of the bulk crystal in our DFT code, with a search for lower electronic states (2 atoms): 4 s on 16 vCPUs (AMD EPYC).", "HSE06-D3(BJ) single point of the bulk crystal in our DFT code, with a search for lower electronic states (2 atoms): 14 s on one H200.", "ωB97M-V single point of the bulk crystal in our DFT code, with a search for lower electronic states (2 atoms): 16 s on one H100."]}